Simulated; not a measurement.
{"formula": "La4Mn6O19", "space_group": "I23", "property": "band gap", "method": {"name": "HSE06, without phonons or spin–orbit coupling", "program": "The DFT code, with its own PAW data", "known_error": "In our tests on 44 magnetic insulators of 3d metals, HSE06 missed the measured gap, mostly an edge of absorption, by 0.7 eV on average, and was usually too wide."}, "notes": ["HSE06 can hold up moments and open a false gap in a compound that is really a metal, as many with one d electron or a mixed valence are.", "The remaining notes are on the crystal's structure and ground state.", "r²SCAN+U can choose the wrong magnetic order, or give one to a crystal that really has none."], "caution": "The crystal's structure or ground state is in some doubt; see the notes after the results.", "values": {"band_gap_eV": 0.34, "gap_type": null, "least_direct_gap_eV": null, "sizes_of_the_largest_moments_within_atomic_spheres_μB": {"Mn": 2.8, "O": 0.42}}, "structure": {"cell": {"a": 8.781}, "sites": [["La", "8c", 0.1642, 0.1642, 0.1642], ["Mn", "12e", 0.3411, 0.5, 0], ["O", "2a", 0, 0, 0], ["O", "12d", 0.3555, 0, 0], ["O", "24f", 0.0357, 0.3322, 0.7125]], "relaxed_in": "r²SCAN+U (U = 1.7 eV on Mn)", "starting_structure": "a guess, made by putting other elements into another crystal's structure, and relaxing or resizing it with learned potentials"}, "ground_state": {"method": "r²SCAN+U", "program": "dft", "energy_above_hull_meV_per_atom": 0, "band_gap_eV": 0.0, "magnetic_order": "ferromagnetic"}, "notes_on_the_results": {"notes": ["By itself the majority spin has a gap of 0.34 eV, and the minority spin one of 3.55.", "The band edges were sought over the whole zone, but the least direct gap wasn't.", "HSE06's state is the lowest that the DFT code found in a search among other orbitals, spin states and valences, in the ground state's cell and magnetic order.", "It lies 4.1 meV per atom below the state that HSE06 reaches without a search, which has no gap.", "Atoms of O whose moments are alike in size in r²SCAN+U, at about 0.14 μB, have from 0.05 to 0.42 μB in it.", "Its electrons have less symmetry than the structure, which wasn't relaxed in that state.", "A distortion would probably widen the gap.", "The search can miss a lower state, and doesn't try orders of the charges or orbitals that need a larger cell.", "The gap is from a k-mesh of 64 points, and changes by under 1% on one of 216.", "The remaining notes are on the crystal's structure and ground state.", "The ground state's Fermi level lies about 0.1 eV below a gap of about 2.1 eV, with 2 holes between them for every 29 atoms.", "The crystal comes out as a metal with its U, which suits insulators: a U favours moments, and an order of charges or orbitals that would open a gap can be missed."]}, "run_times": {"this_property": ["HSE06 single point (29 atoms, 4×4×4 k-mesh, spin-polarised): 2.8 min on 16 vCPUs (Intel Xeon).", "HSE06 search for a lower state of the electrons (29 atoms, 4×4×4 k-mesh, spin-polarised): 29 min on 16 vCPUs (Intel Xeon).", "HSE06 single point with a search for the band edges (29 atoms, 4×4×4 k-mesh, spin-polarised): 4.2 min on 16 vCPUs (Intel Xeon).", "HSE06 single point with a search for the band edges, on a denser k-mesh (29 atoms, 6×6×6 k-mesh, spin-polarised): 22 min on 16 vCPUs (Intel Xeon).", "Together these used 15 vCPU-hours."]}}